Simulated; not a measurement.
{"formula": "GaNb4S8", "space_group": "F-43m", "property": "relaxed structure and ground state", "method": {"name": "r²SCANh", "program": "dft", "in_general": "The crystal is relaxed with density functional theory in a plane-wave PAW code, using r²SCANh, a hybrid of r²SCAN with a tenth of exact exchange, with spin. DFT starts from a learned potential's guess (PET-MAD or PET-OMat) where that lies near the starting structure, and from the starting structure too where the guess goes far. A few collinear magnetic orders are tried wherever a moment survives, and the relaxation keeps the starting symmetry unless such an order lowers it. All this is at 0 K, for perfectly ordered crystals, without zero-point energy, spin–orbit coupling, a Hubbard U or long-range dispersion forces. Here r²SCAN relaxes each crystal first and searches its magnetic orders. r²SCANh then relaxes it again on a coarser k-mesh, and its energy is corrected to the usual mesh by the change that r²SCAN shows between the two. That leaves an error of about 2 meV per atom in an insulator, and up to 20 in a metal. Where both functionals give a crystal no moments and a gap of over 0.15 eV, and r²SCAN shows that the coarser mesh displaces its structure, that is corrected in the same way."}, "notes": ["r²SCANh began from r²SCAN's result, and ran on a coarser k-mesh. Its energy is corrected to the usual mesh by the change that r²SCAN shows between the two, which in a metal leaves it uncertain by 5 to 20 meV per atom."], "values": {"volume_Å3_per_atom": 19.28, "density_g_per_cm3": 4.62, "formation_energy_eV_per_atom": -1.224, "band_gap_eV": 0.0, "magnetic_order": "none"}, "structure": {"cell": {"a": 10.008}, "sites": [["Ga", "4a", 0, 0, 0], ["Nb", "16e", 0.395, 0.395, 0.395], ["S", "16e", 0.1324, 0.1324, 0.1324], ["S", "16e", 0.6318, 0.6318, 0.6318]], "relaxed_in": "r²SCANh", "starting_structure": "a measured one from the Crystallography Open Database", "before_relaxation": {"space_group": "F-43m", "cell": {"a": 9.985}, "sites": [["Ga", "4a", 0, 0, 0], ["Nb", "16e", 0.3946, 0.3946, 0.3946], ["S", "16e", 0.1329, 0.1329, 0.1329], ["S", "16e", 0.6328, 0.6328, 0.6328]]}}, "measured": ["Measured at 293 K: a = 9.985 Å (Pocha et al., Journal of the American Chemical Society, 2005; COD 4100183). The relaxed volume is 0.7% larger. In the measured cell, the relaxed fractional coordinates put every atom within 0.02 Å of its measured place."], "notes_on_the_results": {"notes": ["Relaxed GaNb₄S₈: space group F-43m, 13 atoms in the primitive cell, 19.28 Å³ per atom, 4.62 g/cm³", "Neighbours: Ga has 4 S at 2.29 Å [GaS₄ tetrahedron]. Nb has 6 S (3 at 2.40 and 3 at 2.66 Å) and 3 Nb at 2.97 Å [NbS₆ octahedron, uneven bonds, angles 78 to 102°]. S1 has 1 Ga at 2.29 Å and 3 Nb at 2.66 Å. S2 has 3 Nb at 2.40 Å.", "Formation energy: −1.224 eV per atom, from α-Ga (space group Cmce), bcc Nb (space group Im-3m) and orthorhombic S₈ (space group Fddd).", "Magnetism: no moments. No lower state with moments came from a search in r²SCAN, or from a start with high spins in r²SCANh.", "r²SCAN had relaxed the crystal to 19.42 Å³ per atom.", "Band gap (r²SCANh): none, so it is a metal."]}, "run_times": {"this_calculation": ["r²SCAN single point, 10 runs (13 atoms): from 6 s (128 k-points, light settings) to 30 s (4×4×4 k-mesh, spin-polarised) on 4 vCPUs, summing to 2.5 min.", "r²SCAN single point, 3 runs (26 atoms, 64 k-points, spin-polarised, light settings): 10 to 16 s each on 16 vCPUs (AMD EPYC), summing to 42 s.", "r²SCAN relaxation (13 atoms, 6×6×6 k-mesh, 4 steps): 9 s on 16 vCPUs (AMD EPYC).", "r²SCANh single point, 4 runs (13 atoms, 4×4×4 k-mesh): from 39 s to 3.1 min (spin-polarised) on 16 vCPUs, summing to 6.0 min.", "PBEsol+U single point (13 atoms, 2×2×2 k-mesh, spin-polarised): 5 s on 4 vCPUs (AMD EPYC).", "r²SCANh relaxation (13 atoms, 4×4×4 k-mesh, 5 steps): 1.8 min on 16 vCPUs (AMD EPYC).", "Together these used 2.5 vCPU-hours."]}}